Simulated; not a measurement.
{"formula": "Y8Sn5Sb", "space_group": "I-4", "property": "orbital make-up of the electronic states", "method": {"name": "r²SCAN, with Löwdin's projections of the states", "program": "our DFT code", "known_error": "In our tests on 61 crystals, our DFT code and VASP agreed within 0.05 eV on a centre and 1 point on a share nine times in ten, but another choice of orbitals often changes a share by 10 to 60% of itself, and typically moves a centre by 0.1 eV, or by 0.3 for an early metal's d and 0.7 for a metal's p."}, "notes": ["Our DFT code projects the states on free atoms' orbitals, made orthogonal by Löwdin's method, and our own script averages over energy, so counts and shares are approximate.", "A shell's centre is the mean energy of the middle 80% of its filled states, over all its element's atoms, and its marks are the means around their 10% and 90% points. Its count includes its share of the bonds, so a formally empty shell has one too.", "Energies are from the Fermi level, and states are counted down to −17 eV. A shell may have gaps between its marks, so its centre is a mean and needn't be a level. Weight in a distant band can pull a mark far out, and the centre too.", "Densities of states are of both spins, and are converged to about 5%, except beside narrow peaks and in dips. Those at the Fermi level are averaged over about 0.1 eV, so beside a steep edge they take in its tail.", "The rest of the states lies in shells that aren't named, such as most elements' outer s, or in no orbital, as between the atoms. Most metals' empty p shells aren't projected on, so their neighbours' counts and shares take in part of that weight.", "The d shell of Y is wide enough to take in part of the neighbours' states, so its weight in the filled states and at the Fermi level can be too high.", "These states are calculated without spin–orbit coupling, which would split Sb 5p and Sn 5p."], "caution": "The crystal's structure or ground state is in some doubt; see the notes after the results.", "values": {"filled_shells": {"Y 4d": {"electrons_per_atom": 2.0, "centre_eV": -2.22, "lower_mark_eV": null, "upper_mark_eV": -0.7}, "Sn 5s": {"electrons_per_atom": 1.4, "centre_eV": -7.55, "lower_mark_eV": -8.2, "upper_mark_eV": -6.2}, "Sn 5p": {"electrons_per_atom": 3.2, "centre_eV": -2.12, "lower_mark_eV": -3.7, "upper_mark_eV": -1.0}, "Sb 5s": {"electrons_per_atom": 1.5, "centre_eV": -10.0, "lower_mark_eV": -10.1, "upper_mark_eV": -8.6}, "Sb 5p": {"electrons_per_atom": 3.8, "centre_eV": -3.15, "lower_mark_eV": -4.1, "upper_mark_eV": -1.7}}, "states_at_the_fermi_level_per_eV_per_atom": 0.66, "mean_states_per_eV_per_atom_in_ranges_from_the_fermi_level": {"−1.5 to 0 eV": 0.52, "−0.3 to 0 eV": 0.25, "0 to 0.3 eV": 1.04, "0 to 1.5 eV": 0.79}, "shares_at_the_fermi_level_percent": {"Y 4d": 89, "Sn 5p": 4, "Sb 5p": 1, "the rest": 6}, "states_at_the_fermi_level_per_eV_per_atom_of_its_element": {"Y 4d": 1.04, "Sn 5s": 0.007, "Sn 5p": 0.068, "Sb 5s": 0.007, "Sb 5p": 0.051}}, "structure": {"cell": {"a": 9.282, "c": 9.286}, "sites": [["Y", "8g", 0.0705, 0.1787, 0.3045], ["Y", "8g", 0.0713, 0.3197, 0.9439], ["Sn", "2a", 0, 0, 0], ["Sn", "8g", 0.1256, 0.2501, 0.6241], ["Sb", "2c", 0, 0.5, 0.25]], "relaxed_in": "r²SCAN", "starting_structure": "a calculated one from the Alexandria database"}, "ground_state": {"method": "r²SCAN", "program": "our DFT code", "energy_above_hull_meV_per_atom": 21, "magnetic_order": "ferromagnetic", "kind_of_order_is_decided_in_this_method": false}, "notes_on_the_results": {"notes": ["Part of Y 4d lies far down, among the s bands, which pull its lower mark down to −6.2 eV, so that isn't given as a value.", "Within 1.5 eV of the Fermi level the density of states, per eV and atom and averaged over about 0.1 eV, is highest (1.14) at the lower end of that range. Within 1.5 eV of the Fermi level it is lowest (0.047) at −0.30 eV.", "The remaining notes are on the crystal's structure and ground state.", "The magnetic order is undecided, since no order with opposed spins was tried. DFT often gives a metal weak moments that the real one lacks, so this one's may not be real."]}, "run_times": {"this_property": ["Our DFT code, r²SCAN single point with density of states (14 atoms, 6×6×6 k-mesh, 10×10×10 k-mesh for the density of states, spin-polarised): 3.1 min on 16 vCPUs (AMD EPYC)."]}}